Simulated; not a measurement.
{"formula": "AgIn0.35Al0.65Te2", "space_group": "I-42d", "property": "random alloy", "of": {"alloy": "AgIn1-xAlxTe2", "x": 0.65}, "method": {"name": "r²SCAN+rVV10 on a special quasirandom cell of 80 atoms, at 0 K and without the entropy of mixing; the gap is HSE06's without spin–orbit coupling, self-consistent on one k-point, plus what a dense mesh adds in the end members, and with degenerate band edges averaged", "program": "The DFT code, and icet 4.0 for the arrangement", "known_error": "In our tests on 14 alloys of tetrahedral semiconductors, the gap (with spin–orbit coupling, where that was calculated) was on average 0.2 eV narrower than the measured one (mostly at low temperature); outside the nitrides the bowing was on average 0.1 eV off, and usually too small; and six alloys' interaction parameters lay on average 0.03 eV from those fitted to phase diagrams, usually above."}, "notes": ["The gap with spin–orbit coupling is HSE06's, less the 0.17 eV that the coupling takes from the end members' gaps in r²SCAN+rVV10, in proportion.", "The distances are means over each shared site's 4 nearest atoms.", "The formation energy is relative to fcc Ag, fcc Al, fcc In and trigonal Te."], "structure": {"cell": {"a": 6.389, "c": 12.278}, "sites": [["Ag", "4a", 0, 0, 0], [{"In": 0.35, "Al": 0.65}, "4b", 0, 0, 0.5], ["Te", "8d", 0.2619, 0.25, 0.125]], "relaxed_in": "r²SCAN+rVV10", "starting_structure": "one between the relaxed AgInTe2 and AgAlTe2, both begun in the structure of AgInTe2, which is a measured one from the Crystallography Open Database"}, "values": {"band_gap_eV": 1.64, "band_gap_with_spin_orbit_eV": 1.47, "gap_type": "direct", "valence_top_at": "Γ", "conduction_bottom_at": "Γ", "bowing_at_this_x_eV": 0.39, "end_members_gaps_in_this_structure_eV": {"AgInTe2": 0.99, "AgAlTe2": 2.12}, "mixing_energy_meV_per_atom": 2.4, "interaction_parameter_eV_per_shared_site": 0.042, "formation_energy_eV_per_atom": -0.37, "density_g_per_cm3": 5.58, "volume_Å3_per_atom": 31.33, "volume_above_vegards_law_percent": 0.0, "mean_nearest_neighbour_distances_Å": {"In–Te": 2.79, "Al–Te": 2.63}}, "ground_state": {"method": "r²SCAN+rVV10", "program": "dft", "energy_above_hull_meV_per_atom": 2}, "notes_on_the_results": {"notes": ["The structure is the supercell's average, in AgInTe2's symmetry, and the atoms lie up to 0.18 Å from its sites. A learned potential took the relaxation's first steps, and DFT finished it."]}, "run_times": {"this_property": ["r²SCAN+rVV10 single point, 4 runs (8 atoms): from 6 s (32 k-points, spin-polarised) to 13 s (128 k-points) on 4 vCPUs, summing to 37 s.", "r²SCAN+rVV10 relaxation (8 atoms, 75 k-points, 4 steps): 10 s on 4 vCPUs (AMD EPYC 9R45).", "r²SCAN+rVV10 single point with band energies, 2 runs (8 atoms, 5×5×5 k-mesh): 11 s (bands at 3 k-points) and 65 s (bands at 61 k-points) on 4 vCPUs.", "r²SCAN+rVV10+SOC single point with band energies, 2 runs (8 atoms, 75 k-points): 10 s (bands at 9 k-points) and 49 s (with a search for the band edges over many further k-points) on 16 vCPUs.", "The learned potential PET-MAD, first guess at the structure, which DFT may not use (8 atoms): 14 s on 4 vCPUs (AMD EPYC).", "r²SCAN+rVV10 single point, 5 runs (8 atoms): from 10 s (36 k-points, spin-polarised) to 16 s (80 k-points) on 4 vCPUs (AMD EPYC), summing to 62 s.", "r²SCAN+rVV10 relaxation, 2 runs (8 atoms): 12 s (32 k-points, 4 steps) and 13 s (36 k-points, 5 steps) on 4 vCPUs (AMD EPYC).", "r²SCAN+rVV10 relaxation (80 atoms, 2×2×2 k-mesh, 5 steps): 1.9 min on 16 vCPUs (AMD EPYC).", "r²SCAN+rVV10 single point with band energies, 4 runs (8 atoms): from 7 s (10 k-points, bands at 4 k-points) to 17 s (36 k-points, bands at 49 k-points) on 4 vCPUs (AMD EPYC), summing to 40 s.", "r²SCAN+rVV10 single point with band energies (80 atoms, 1 k-point, bands at 1 k-point): 26 s on 16 vCPUs (AMD EPYC).", "The learned potential PET-MAD, relaxations of the shaken end members, with the choice of their supercell (80 atoms): 53 s on 4 vCPUs (AMD EPYC).", "HSE06 single point with band energies, 4 runs (8 atoms, bands at 4 k-points): from 21 s (10 k-points) to 31 s (75 k-points) on 16 vCPUs (AMD EPYC), summing to 1.8 min.", "icet and the learned potential PET-MAD, search for a special quasirandom structure, and its relaxation to start DFT from (80 atoms): 36 s on 4 vCPUs (AMD EPYC).", "r²SCAN+rVV10+SOC single point with band energies, 2 runs (8 atoms, 10 k-points, bands at 4 k-points): 20 to 26 s each on 4 vCPUs (AMD EPYC).", "HSE06 single point with unfolded bands (80 atoms, 1 k-point, bands at 1 k-point): 18 min on 32 vCPUs (AMD EPYC).", "Together these used 12 vCPU-hours.", "Of these, the runs added for a random alloy's supercell (methods run: r²SCAN+rVV10, a learned potential, HSE06, r²SCAN+rVV10+SOC) used 11 vCPU-hours.", "A calculation may also rest on runs that weren't added for it.", "Its runs, timed or not, include those on its pure end members."]}}